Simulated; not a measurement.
{"formula": "Cs3In2H4", "space_group": "C2/c", "property": "orbital make-up of the electronic states", "method": {"name": "r²SCAN+rVV10, with Löwdin's projections of the states", "program": "our DFT code", "known_error": "In our tests on 61 crystals, our DFT code and VASP agreed within 0.05 eV on a centre and 1 point on a share nine times in ten, but another choice of orbitals often changes a share by 10 to 60% of itself, and typically moves a centre by 0.1 eV, or by 0.3 for an early metal's d and 0.7 for a metal's p."}, "notes": ["Our DFT code projects the states on free atoms' orbitals, made orthogonal by Löwdin's method, and our own script averages over energy, so counts and shares are approximate.", "A shell's centre is the mean energy of the middle 80% of its filled states, over all its element's atoms, and its marks are the means around their 10% and 90% points. Its count includes its share of the bonds, so a formally empty shell has one too.", "Energies are from the Fermi level, and states are counted down to −12 eV, or −17 for Cs 5p, In 5s and In 5p. A shell may have gaps between its marks, so its centre is a mean and needn't be a level. Weight in a distant band can pull a mark far out, and the centre too.", "Densities of states are of both spins, and are converged to about 5%, except beside narrow peaks and in dips. Those at the Fermi level are averaged over about 0.1 eV, so beside a steep edge they take in its tail.", "The empty d shell of Cs isn't projected on, though those of Ca, Sr and Ba are. So the other atoms' figures take in part of that weight, and can read up to about a fifth higher than they would beside one of those three.", "The rest of the states lies in shells that aren't named, such as most elements' outer s, or in no orbital, as between the atoms. Most metals' empty p shells aren't projected on, so their neighbours' counts and shares take in part of that weight.", "These states are calculated without spin–orbit coupling, which would split Cs 5p and In 5p."], "values": {"filled_shells": {"Cs 5p": {"electrons_per_atom": 6.0, "centre_eV": -10.12, "lower_mark_eV": -10.4, "upper_mark_eV": -9.8}, "In 5s": {"electrons_per_atom": 1.3, "centre_eV": -5.33, "lower_mark_eV": -7.2, "upper_mark_eV": -1.5}, "In 5p": {"electrons_per_atom": 2.2, "centre_eV": -2.31, "lower_mark_eV": -6.1, "upper_mark_eV": -0.4}, "H 1s": {"electrons_per_atom": 1.3, "centre_eV": -4.12, "lower_mark_eV": -7.2, "upper_mark_eV": -2.0}}, "states_at_the_fermi_level_per_eV_per_atom": 0.18, "mean_states_per_eV_per_atom_in_ranges_from_the_fermi_level": {"−1.5 to 0 eV": 0.13, "−0.3 to 0 eV": 0.23, "0 to 0.3 eV": 0.18, "0 to 1.5 eV": 0.12}, "shares_at_the_fermi_level_percent": {"In 5p": 73, "In 5s": 9, "H 1s": 2, "the rest": 15}, "states_at_the_fermi_level_per_eV_per_atom_of_its_element": {"In 5s": 0.073, "In 5p": 0.6, "H 1s": 0.009}}, "structure": {"cell": {"a": 14.636, "b": 7.005, "c": 11.335, "beta": 110.68}, "sites": [["Cs", "4e", 0, 0.231, 0.25], ["Cs", "8f", 0.1454, 0.3084, 0.6554], ["In", "8f", 0.1507, 0.1921, 0.9908], ["H", "8f", 0.0753, 0.4057, 0.9124], ["H", "8f", 0.1562, 0.2627, 0.1521]], "relaxed_in": "r²SCAN+rVV10", "starting_structure": "a calculated one from the Alexandria database"}, "ground_state": {"method": "r²SCAN+rVV10", "program": "our DFT code", "energy_above_hull_meV_per_atom": 72, "magnetic_order": "none"}, "notes_on_the_results": {"notes": ["Within 1.5 eV of the Fermi level the density of states, per eV and atom and averaged over about 0.1 eV, is highest (0.54) at the upper end of that range. Unaveraged, it is under 0.002, as in a gap or a very light band, from about +0.57 to +1.22 eV."]}, "run_times": {"this_property": ["Our DFT code, r²SCAN+rVV10 single point with density of states (18 atoms, 144 k-points, 847-point k-mesh for the density of states): 2.1 min on 16 vCPUs (Intel Xeon)."]}}